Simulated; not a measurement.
{"formula": "Sm(NH2SO3)3·H2O", "space_group": "P-1", "property": "effective masses", "method": {"name": "r²SCAN+rVV10 without spin–orbit coupling or phonons, as the bare bands' conductivity masses, averaged over each edge's carriers at 300 K", "program": "Our DFT code and BoltzTraP2 26.3.1"}, "notes": ["A carrier's mass is the harmonic mean over directions.", "The distance to the next band is the least at one k-point, among the states within 0.1 eV of the edge.", "A density-of-states mass gives the effective density of states at 300 K, and can lie under the conductivity mass where a band isn't parabolic.", "Real 4f levels, which are left out, can lie within the gap, and then take the place of a band edge.", "Values are capped at 50 mₑ. A heavier mass is only rough, and the interpolation's noise can make it far too light.", "Coordinates of k are in the reciprocal axes of the conventional cell.", "The remaining notes are on the crystal's structure and ground state.", "Sm is calculated as trivalent, with its 4f electrons held in the core, so their moment and levels are left out. Its PAW file is pslibrary's, regenerated with an added f projector that was set by agreement with VASP.", "Sm's empty 4f level may really lie below the conduction band, and narrow the gap.", "The gap in r²SCAN+rVV10 is usually too narrow, unless a real 4f level lies inside it."], "caution": "Some of these results are doubtful; see the notes after them.", "structure": {"cell": {"a": 6.694, "b": 9.29, "c": 9.234, "alpha": 69, "beta": 83.77, "gamma": 75.35}, "sites": [["Sm", "2i", 0.1335, 0.0864, 0.1869], ["N", "2i", 0.1293, 0.5725, 0.2351], ["N", "2i", 0.3221, 0.2597, 0.6481], ["N", "2i", 0.436, 0.7272, 0.6557], ["H", "2i", 0.0251, 0.377, 0.7738], ["H", "2i", 0.1849, 0.4122, 0.1543], ["H", "2i", 0.1713, 0.5518, 0.3455], ["H", "2i", 0.3353, 0.3623, 0.0244], ["H", "2i", 0.3686, 0.2495, 0.5421], ["H", "2i", 0.4151, 0.3139, 0.6807], ["H", "2i", 0.421, 0.8112, 0.7056], ["H", "2i", 0.4599, 0.6173, 0.7397], ["S", "2i", 0.2287, 0.758, 0.5576], ["S", "2i", 0.2594, 0.6959, 0.111], ["S", "2i", 0.3006, 0.0938, 0.7812], ["O", "2i", 0.0427, 0.7644, 0.6584], ["O", "2i", 0.1732, 0.7318, 0.96], ["O", "2i", 0.1539, 0.0385, 0.7199], ["O", "2i", 0.2254, 0.9136, 0.4382], ["O", "2i", 0.2333, 0.8383, 0.1507], ["O", "2i", 0.2211, 0.1407, 0.9158], ["O", "2i", 0.2314, 0.3313, 0.1046], ["O", "2i", 0.2655, 0.6271, 0.5014], ["O", "2i", 0.4734, 0.6056, 0.1274], ["O", "2i", 0.505, 0.0273, 0.1852]], "relaxed_in": "r²SCAN+rVV10", "starting_structure": "a calculated one from the Materials Project"}, "values": {"electron_mass_mₑ": 2.4, "electron_masses_by_direction_mₑ": {"at 5° from a": 1.6, "at 6° from c": 2.8, "at 5° from the normal to the ac plane": 4.0}, "electron_mass_within_layers_mₑ": 2.0, "electron_density_of_states_mass_mₑ": 1.9, "effective_density_of_conduction_states_at_300_K_per_cm3": 6.5e+19, "conduction_bottom_at": "Γ", "distance_to_the_next_conduction_band_eV": 0.52, "hole_mass_mₑ": 16, "hole_masses_by_direction_mₑ": {"at 22° from [1−10]": 7.3, "at 4° from [110]": 28, "at 3° from the normal to the ab plane": "over 50"}, "hole_mass_within_layers_mₑ": 18, "hole_density_of_states_mass_mₑ": 17, "effective_density_of_valence_states_at_300_K_per_cm3": 1.8e+21, "valence_top_at": "near k = (0.06, 0, 0.3)", "distance_to_the_next_valence_band_eV": 0.0}, "ground_state": {"method": "r²SCAN+rVV10", "program": "our DFT code", "energy_above_hull_meV_per_atom": 73, "magnetic_order_without_4f_moments": "none"}, "notes_on_the_results": {"notes": ["The valence band comes within 0.02 eV of its top at Γ too.", "Holes, whose edge lies at a point near k = (0.06, 0, 0.3): 7.33 mₑ at 22° from [1−10], 28.2 at 4° from [110] and 78 at 3° from the normal to the ab plane, with a harmonic mean of 16.2. Within the layers the mass runs from 10.5 mₑ at 14° from a to 63 at 7° from c, with a harmonic mean of 18.0, or 17.4 with the heavier counted as 50. Their band comes within 0.02 eV of that edge at Γ, where the gap counts as direct. Their density-of-states mass, with all bands and valleys, is 17.0 mₑ. At the edge's own wavevector, the next band lies 0.04 eV lower. Among the states within 0.1 eV of the edge, that vertical distance falls to zero."], "on_the_method": {"known_error": "We have no test on bands as narrow as its holes', whose masses depend strongly on the functional, and whose real carriers often hop as small polarons."}}, "run_times": {"this_property": ["Our DFT code, r²SCAN+rVV10 single point with band energies, 6 runs (50 atoms, 24 k-points): from 8 s (bands at 1 k-point) to 50 s (bands at 320 k-points) on 16 vCPUs (AMD EPYC), summing to 3.5 min.", "BoltzTraP2, band interpolation and Boltzmann transport (50 atoms, 9 bands, 423 irreducible k-points): 6 s on 4 vCPUs (AMD EPYC).", "Together these used 57 vCPU-minutes."]}}